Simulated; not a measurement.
{"material": "amorphous Ga₀.₆Hf₀.₄O₁.₇ on AlGaAs₂", "family": "amorphous insulators on silicon, germanium and other cubic channels", "design": {"channel": "AlGaAs2", "host": "Ga", "guest": "Hf", "share": 0.4, "nitrogen": 0}, "what": "one cell of amorphous Ga₀.₆Hf₀.₄O₁.₇", "formula": "Ga24Hf16O68", "method": "Quenched from the melt with the learned potential PET-MAD, which also gave the vibrations, and relaxed with its cell in r²SCAN (our DFT code). The gap with vibrations is from one snapshot, so its difference from the gap at rest is noisy. A gap is at Γ. It passes over one filled level for every 20 anions, and up to as many empty ones that are spread over fewer than ten atoms. The optical permittivity is from r²SCAN in VASP.", "check_against_measurements": {"summary": "This method failed its check, against internal photoemission from one group on 12 channels and photoemission from seven groups on silicon. Between channels, a change in the insulator's conduction edge over the channel's valence edge was 0.68 eV off (root mean square), where 0.5 was allowed and predicting no change gives 0.70. A change of insulator was 0.69 eV off for electrons, against 0.64, and 0.87 for holes, against 0.92. Without silica, both were about twice as far off as predicting no change. Against internal photoemission, the conduction edges of insulators other than silica lay 0.5 eV too low on silicon, on average, and 0.5 eV too high on germanium. Barriers for holes were 0.7 eV too high on average, and Al₂O₃'s and HfO₂'s on silicon 0.9 to 2.3 eV too high. Nine of the alloy channels weren't compared, SiGe among them. The channel's gap, which the barrier for electrons subtracts, is unchecked, as are the density, the permittivity and the bonds.", "properties": {}}, "caveats": ["By our own rule, a cell is partly crystallised if its cations' strongest Bragg peak is over half a perfect crystal's. Glassy ones have 0.15 to 0.4 of it, and some lie between.", "The hybrid's gaps of these glasses can miss those of real films by about 2 eV either way. Silica's is 9.9 eV against a measured 8.9 (Afanas'ev and Stesmans, 2000)."], "quench_ps": 13.8, "partly_crystallised": false, "density_g_cm3": 6.528, "optical_permittivity_zz": 3.463, "gap_ev": {"r2scan": 3.507, "hse06": 4.605, "dielectric_dependent_pbe0": 5.729, "dielectric_dependent_pbe0_with_vibrations": 5.328}, "cations": {"Ga": {"anions_around": 4.5, "median_bond_angstrom": 1.883}, "Hf": {"anions_around": 6.25, "median_bond_angstrom": 2.1}}, "largest_force_left_ev_angstrom": 0.043, "structure_from_learned_potential": {"lattice_angstrom": [[11.283, 0.0, 0.0], [0.0, 11.283, 0.0], [0.0, 0.0, 11.283]], "sites_fractional": [["Ga", 0.7461, 0.5636, 0.0181], ["O", 0.2752, 0.7141, 0.2801], ["O", 0.686, 0.5991, 0.1613], ["Ga", 0.3495, 0.8107, 0.8916], ["Hf", 0.7614, 0.7992, 0.9176], ["O", 0.5224, 0.09, 0.458], ["O", 0.5452, 0.1458, 0.8842], ["Hf", 0.0358, 0.7137, 0.9311], ["O", 0.8158, 0.7667, 0.5321], ["O", 0.7098, 0.976, 0.9081], ["O", 0.2499, 0.2323, 0.4458], ["O", 0.0802, 0.5404, 0.8966], ["O", 0.3079, 0.3872, 0.8784], ["O", 0.028, 0.2771, 0.8489], ["Hf", 0.6718, 0.0888, 0.7643], ["Ga", 0.4031, 0.078, 0.8257], ["Hf", 0.3177, 0.1959, 0.2837], ["O", 0.8734, 0.5003, 0.4248], ["Ga", 0.0805, 0.6963, 0.5591], ["Ga", 0.8003, 0.3468, 0.3808], ["O", 0.7968, 0.451, 0.655], ["Ga", 0.9635, 0.6145, 0.3095], ["Ga", 0.3256, 0.633, 0.6102], ["Hf", 0.264, 0.4252, 0.463], ["O", 0.1038, 0.0855, 0.6927], ["O", 0.1019, 0.7611, 0.0783], ["O", 0.8571, 0.0515, 0.7289], ["Hf", 0.1906, 0.9261, 0.6743], ["O", 0.6594, 0.6357, 0.3864], ["O", 0.249, 0.7728, 0.6041], ["O", 0.0388, 0.8358, 0.6438], ["O", 0.3071, 0.5709, 0.0529], ["Ga", 0.4031, 0.9752, 0.4539], ["Ga", 0.6746, 0.0271, 0.4468], ["O", 0.8639, 0.7423, 0.2697], ["Hf", 0.5674, 0.8369, 0.6546], ["O", 0.3722, 0.2947, 0.1226], ["O", 0.0837, 0.4165, 0.4195], ["O", 0.4755, 0.8401, 0.5039], ["Hf", 0.7565, 0.5933, 0.5444], ["Ga", 0.9366, 0.1904, 0.7513], ["O", 0.3337, 0.1359, 0.9714], ["Ga", 0.9046, 0.1466, 0.4704], ["Ga", 0.2478, 0.714, 0.1253], ["Hf", 0.2215, 0.1934, 0.6181], ["Hf", 0.6851, 0.7609, 0.2501], ["O", 0.2203, 0.7123, 0.8667], ["Ga", 0.4258, 0.9187, 0.1771], ["O", 0.2921, 0.9469, 0.8197], ["O", 0.25, 0.4128, 0.282], ["Hf", 0.0018, 0.4334, 0.5744], ["Ga", 0.6725, 0.0041, 0.0654], ["Ga", 0.5465, 0.5997, 0.7867], ["O", 0.8136, 0.4271, 0.9717], ["Ga", 0.253, 0.5449, 0.8922], ["O", 0.6181, 0.232, 0.6575], ["O", 0.7623, 0.1167, 0.126], ["O", 0.4751, 0.7605, 0.7997], ["O", 0.0107, 0.5139, 0.1988], ["O", 0.3864, 0.5782, 0.4685], ["O", 0.9288, 0.8358, 0.8471], ["O", 0.3538, 0.0119, 0.2966], ["O", 0.6549, 0.6433, 0.9069], ["O", 0.4084, 0.362, 0.5775], ["O", 0.7799, 0.2367, 0.8244], ["O", 0.6045, 0.6444, 0.637], ["O", 0.2821, 0.0193, 0.5555], ["O", 0.5617, 0.431, 0.7908], ["O", 0.472, 0.5372, 0.2481], ["O", 0.9219, 0.9852, 0.4869], ["Hf", 0.0667, 0.3437, 0.2421], ["O", 0.6935, 0.9701, 0.6014], ["O", 0.728, 0.3767, 0.2386], ["Hf", 0.9963, 0.3941, 0.9695], ["Hf", 0.8683, 0.8877, 0.6652], ["O", 0.6941, 0.8415, 0.0877], ["O", 0.9422, 0.2994, 0.1124], ["O", 0.0307, 0.7326, 0.4084], ["O", 0.9414, 0.2523, 0.5947], ["O", 0.1602, 0.1932, 0.2195], ["O", 0.5175, 0.0408, 0.1117], ["O", 0.657, 0.4127, 0.4508], ["O", 0.8721, 0.6712, 0.9937], ["O", 0.5953, 0.3133, 0.0474], ["O", 0.5054, 0.801, 0.2625], ["O", 0.1784, 0.5601, 0.5646], ["Ga", 0.4891, 0.195, 0.0327], ["Ga", 0.7004, 0.3542, 0.7416], ["O", 0.9351, 0.2544, 0.3498], ["O", 0.3725, 0.5552, 0.7486], ["O", 0.1601, 0.3555, 0.629], ["O", 0.7304, 0.9144, 0.3456], ["Ga", 0.41, 0.3719, 0.7453], ["O", 0.3545, 0.8307, 0.0559], ["Ga", 0.8899, 0.8429, 0.4006], ["Ga", 0.2583, 0.2761, 0.9922], ["Hf", 0.5471, 0.2751, 0.4919], ["Ga", 0.3566, 0.457, 0.1656], ["O", 0.4529, 0.2982, 0.347], ["O", 0.9572, 0.5996, 0.6206], ["O", 0.3538, 0.2043, 0.7323], ["O", 0.7392, 0.1812, 0.4431], ["Ga", 0.4185, 0.6738, 0.3375], ["O", 0.5114, 0.9888, 0.7302], ["O", 0.1488, 0.3691, 0.061], ["Hf", 0.76, 0.2842, 0.0894], ["Ga", 0.6259, 0.4993, 0.2897], ["O", 0.7271, 0.8068, 0.7449]]}, "structure_after_r2scan": {"lattice_angstrom": [[11.295, 0.198, 0.18], [0.198, 11.006, -0.023], [0.18, -0.023, 11.499]], "sites_fractional": [["Ga", 0.7493, 0.5547, 0.0179], ["O", 0.2701, 0.718, 0.2746], ["O", 0.6927, 0.5905, 0.1615], ["Ga", 0.3451, 0.8202, 0.8977], ["Hf", 0.751, 0.7879, 0.9038], ["O", 0.5174, 0.1119, 0.4492], ["O", 0.5378, 0.1646, 0.8715], ["Hf", 0.0317, 0.7153, 0.9313], ["O", 0.8091, 0.7477, 0.5296], ["O", 0.6954, 0.9704, 0.9], ["O", 0.2493, 0.2408, 0.4488], ["O", 0.0835, 0.5383, 0.9049], ["O", 0.3077, 0.3878, 0.8864], ["O", 0.0235, 0.2643, 0.8624], ["Hf", 0.6716, 0.089, 0.7595], ["Ga", 0.3965, 0.089, 0.8236], ["Hf", 0.323, 0.2099, 0.2864], ["O", 0.859, 0.499, 0.4249], ["Ga", 0.0762, 0.6746, 0.5593], ["Ga", 0.7896, 0.3328, 0.3869], ["O", 0.7818, 0.451, 0.6382], ["Ga", 0.9666, 0.5993, 0.3202], ["Ga", 0.3697, 0.6366, 0.6049], ["Hf", 0.2654, 0.4394, 0.4608], ["O", 0.1078, 0.0757, 0.6984], ["O", 0.089, 0.7707, 0.0758], ["O", 0.8596, 0.0362, 0.7315], ["Hf", 0.2085, 0.9144, 0.6745], ["O", 0.6414, 0.6348, 0.3746], ["O", 0.3557, 0.8013, 0.6356], ["O", 0.0617, 0.8213, 0.6422], ["O", 0.2981, 0.5806, 0.0502], ["Ga", 0.4054, 0.9886, 0.4485], ["Ga", 0.6592, 0.0149, 0.454], ["O", 0.8633, 0.729, 0.2743], ["Hf", 0.5514, 0.8419, 0.657], ["O", 0.3786, 0.2973, 0.1228], ["O", 0.0824, 0.4586, 0.4177], ["O", 0.5224, 0.8799, 0.4866], ["Hf", 0.7207, 0.5886, 0.5283], ["Ga", 0.943, 0.1732, 0.7607], ["O", 0.3385, 0.132, 0.9753], ["Ga", 0.9029, 0.1334, 0.4834], ["Ga", 0.2342, 0.728, 0.1255], ["Hf", 0.2072, 0.1975, 0.6166], ["Hf", 0.6899, 0.7607, 0.2437], ["O", 0.2147, 0.7257, 0.8658], ["Ga", 0.4249, 0.9248, 0.1711], ["O", 0.2881, 0.9574, 0.8227], ["O", 0.2451, 0.4168, 0.2792], ["Hf", 0.9767, 0.4193, 0.5605], ["Ga", 0.6775, 0.9973, 0.0584], ["Ga", 0.5377, 0.6017, 0.7993], ["O", 0.8215, 0.4119, 0.9782], ["Ga", 0.2531, 0.553, 0.8917], ["O", 0.614, 0.2347, 0.6504], ["O", 0.7808, 0.0991, 0.1096], ["O", 0.4879, 0.769, 0.8305], ["O", 0.0064, 0.5113, 0.1932], ["O", 0.4024, 0.5833, 0.4509], ["O", 0.9185, 0.8214, 0.833], ["O", 0.3606, 0.0214, 0.2949], ["O", 0.6603, 0.6254, 0.903], ["O", 0.4004, 0.3841, 0.5876], ["O", 0.7788, 0.2334, 0.8115], ["O", 0.5673, 0.6415, 0.6343], ["O", 0.2783, 0.0203, 0.5491], ["O", 0.5579, 0.4295, 0.7928], ["O", 0.4711, 0.5383, 0.2249], ["O", 0.9256, 0.9677, 0.4938], ["Hf", 0.067, 0.3456, 0.25], ["O", 0.6958, 0.9714, 0.6062], ["O", 0.7217, 0.3582, 0.2472], ["Hf", 0.0028, 0.3891, 0.9803], ["Hf", 0.87, 0.8717, 0.6609], ["O", 0.6985, 0.832, 0.0809], ["O", 0.9476, 0.2921, 0.1267], ["O", 0.0258, 0.7212, 0.4154], ["O", 0.9459, 0.2337, 0.6067], ["O", 0.1675, 0.1924, 0.2299], ["O", 0.5236, 0.0423, 0.1068], ["O", 0.6471, 0.4165, 0.4507], ["O", 0.8689, 0.6643, 0.9864], ["O", 0.6071, 0.3052, 0.0523], ["O", 0.5059, 0.8034, 0.2519], ["O", 0.2171, 0.592, 0.5678], ["Ga", 0.4959, 0.1962, 0.0267], ["Ga", 0.6959, 0.3532, 0.7346], ["O", 0.9463, 0.2658, 0.3821], ["O", 0.3722, 0.5612, 0.759], ["O", 0.1458, 0.3673, 0.6126], ["O", 0.7341, 0.9121, 0.3457], ["Ga", 0.406, 0.3752, 0.7515], ["O", 0.3415, 0.8445, 0.0593], ["Ga", 0.8848, 0.8324, 0.4011], ["Ga", 0.2633, 0.2753, 0.9996], ["Hf", 0.5322, 0.2892, 0.4994], ["Ga", 0.3466, 0.4647, 0.1594], ["O", 0.4361, 0.3307, 0.3624], ["O", 0.9761, 0.5756, 0.637], ["O", 0.339, 0.2116, 0.7258], ["O", 0.7461, 0.1701, 0.4432], ["Ga", 0.4179, 0.6745, 0.3179], ["O", 0.5058, 0.9999, 0.7275], ["O", 0.1509, 0.3666, 0.0712], ["Hf", 0.7695, 0.2733, 0.0961], ["Ga", 0.6178, 0.4926, 0.2788], ["O", 0.7169, 0.7955, 0.7347]]}, "run_times": ["r²SCAN and HSE06 on the channel's crystal in our DFT code (8 atoms): 41 s on 16 vCPUs (AMD EPYC).", "melt, quench and vibrations of the glass with PET-MAD, 6 runs (108 atoms): 5,828 to 6,264 s each on 4 vCPUs (AMD EPYC).", "r²SCAN relaxation of the glass in our DFT code, 6 runs (108 atoms): 236 to 1,474 s each on 16 vCPUs (AMD EPYC, Intel Xeon).", "levels of the glass in our DFT code, once with HSE06 and twice with dielectric-dependent PBE0, 6 runs (108 atoms): 441 to 980 s each on 16 vCPUs (AMD EPYC, Intel Xeon).", "melt and quench of the insulator on the channel with PET-MAD, 10 runs (243 atoms): 698 to 1,610 s each on 16 vCPUs (AMD EPYC, Intel Xeon).", "r²SCAN relaxation of the stack in our DFT code, 10 runs (243 atoms): 259 to 1,030 s each on 16 vCPUs (AMD EPYC, Intel Xeon)."]}